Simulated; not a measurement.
{"material": "amorphous Zr₀.₇Ti₀.₃O₁.₇₁N₀.₁₉ on 4H-SiC", "family": "amorphous insulators on GaN and silicon carbide", "design": {"channel": "4H-SiC", "host": "Zr", "guest": "Ti", "share": 0.3, "nitrogen": 0.1}, "what": "one periodic stack of amorphous Zr₀.₇Ti₀.₃O₁.₇₁N₀.₁₉ and 4H-SiC(0001), with two interfaces", "formula": "Ti10Zr23C120H24N8O66Si120", "method": "Quenched from the melt with the learned potential PET-MAD, and partly relaxed in r²SCAN with the channel's inner planes held. The barriers use this stack's line-up, HSE06 edges for the channel, and dielectric-dependent PBE0 edges for the vibrating glass. The channel is two mirrored halves, whose backs are capped with hydrogen and face each other across a gap.", "check_against_measurements": {"summary": "Barriers for holes were compared with 18 photoemission values from three groups, mostly of simple oxides on GaN. A change of insulator within one group's values was 0.63 eV off, against 1.03 eV for predicting no change, but among the metal oxides alone it was hardly better than predicting no change. Barriers for electrons failed the same check (1.6 eV off, no better than no change), and oxynitrides, the interface's own dipole and the other properties are unchecked.", "properties": {"barrier for holes": {"bar": "missed, with an error in a change of 0.63 eV, where 0.5 was allowed and predicting no change gives 1.03", "least_change_taken_as_resolved": "0.65 eV"}}, "failed": {"barrier for electrons": "an error in a change of 1.63 eV, against a bar of 0.50 and 1.60 for predicting no change"}}, "known_limit": "Against 12 measured cases on GaN and SiC, ten of this method's conduction edges were within about 0.8 eV, as often high as low. MgO's was about 3 eV too low, and that of an oxide of Al and Ti 1.5 eV too high. So a change in the barrier for electrons between insulators was no better than predicting none.", "caveats": ["By our own rule, a cell is partly crystallised if its cations' strongest Bragg peak is over half a perfect crystal's. Glassy ones have 0.15 to 0.4 of it, and some lie between.", "The hybrid's gaps of these glasses can miss those of real films by about 2 eV either way. Silica's is 9.9 eV against a measured 8.9 (Afanas'ev and Stesmans, 2000), and MgO's barriers on GaN are 2.3 eV for holes and 0.1 for electrons, against a measured 1.2 and 2.8 (Supardan and colleagues, 2019)."], "quench_ps": 13.8, "partly_crystallised": false, "strongest_bragg_peak_of_the_cations": 0.231, "barriers_ev": {"electrons": -0.261, "holes": 1.579}, "r2scan_gap_at_one_k_point_ev": 1.62, "largest_force_left_ev_angstrom": 0.084, "structure_from_learned_potential": {"lattice_angstrom": [[9.228, 5.328, 0.0], [-9.228, 5.328, 0.0], [0.0, 0.0, 43.279]], "sites_fractional": [["Si", 0.0012, 0.5042, 0.6331], ["Si", 0.1691, 0.8343, 0.6334], ["Si", 0.003, 0.0078, 0.6332], ["Si", 0.1719, 0.3383, 0.6315], ["Si", 0.336, 0.665, 0.6355], ["Si", 0.3305, 0.1694, 0.631], ["Si", 0.5039, 0.5051, 0.632], ["Si", 0.6729, 0.8425, 0.6356], ["Si", 0.4996, 0.0042, 0.6357], ["Si", 0.6643, 0.3368, 0.6333], ["Si", 0.8365, 0.6717, 0.6331], ["Si", 0.8374, 0.1721, 0.6324], ["C", 0.1703, 0.6683, 0.6192], ["C", 0.3338, 0.0016, 0.6189], ["C", 0.1652, 0.17, 0.6172], ["C", 0.3373, 0.5033, 0.6179], ["C", 0.5021, 0.8364, 0.6212], ["C", 0.5, 0.3365, 0.6177], ["C", 0.6711, 0.6741, 0.6194], ["C", 0.8357, 0.0049, 0.6185], ["C", 0.6681, 0.1704, 0.6196], ["C", 0.8334, 0.5032, 0.619], ["C", 0.0029, 0.8386, 0.6195], ["C", 0.003, 0.3383, 0.6188], ["Si", 0.1678, 0.667, 0.5754], ["Si", 0.3336, 0.9996, 0.5753], ["Si", 0.166, 0.1669, 0.5743], ["Si", 0.334, 0.5008, 0.5748], ["Si", 0.5003, 0.8338, 0.5764], ["Si", 0.5001, 0.3339, 0.5746], ["Si", 0.6675, 0.6685, 0.5754], ["Si", 0.8333, 0.0004, 0.5751], ["Si", 0.6665, 0.1669, 0.5755], ["Si", 0.8332, 0.5005, 0.5752], ["Si", 0.0005, 0.8343, 0.5753], ["Si", 0.0004, 0.3342, 0.5749], ["C", 0.1667, 0.5, 0.5606], ["C", 0.3333, 0.8333, 0.5606], ["C", 0.1667, 1.0, 0.5606], ["C", 0.3333, 0.3333, 0.5606], ["C", 0.5, 0.6667, 0.5606], ["C", 0.5, 0.1667, 0.5606], ["C", 0.6667, 0.5, 0.5606], ["C", 0.8333, 0.8333, 0.5606], ["C", 0.6667, 1.0, 0.5606], ["C", 0.8333, 0.3333, 0.5606], ["C", 0.0, 0.6667, 0.5606], ["C", 0.0, 0.1667, 0.5606], ["Si", 0.1667, 0.5, 0.5168], ["Si", 0.3333, 0.8333, 0.5168], ["Si", 0.1667, 1.0, 0.5168], ["Si", 0.3333, 0.3333, 0.5168], ["Si", 0.5, 0.6667, 0.5168], ["Si", 0.5, 0.1667, 0.5168], ["Si", 0.6667, 0.5, 0.5168], ["Si", 0.8333, 0.8333, 0.5168], ["Si", 0.6667, 1.0, 0.5168], ["Si", 0.8333, 0.3333, 0.5168], ["Si", 0.0, 0.6667, 0.5168], ["Si", 0.0, 0.1667, 0.5168], ["C", 0.1667, 0.6667, 0.5023], ["C", 0.3333, 0.0, 0.5023], ["C", 0.1667, 0.1667, 0.5023], ["C", 0.3333, 0.5, 0.5023], ["C", 0.5, 0.8333, 0.5023], ["C", 0.5, 0.3333, 0.5023], ["C", 0.6667, 0.6667, 0.5023], ["C", 0.8333, 0.0, 0.5023], ["C", 0.6667, 0.1667, 0.5023], ["C", 0.8333, 0.5, 0.5023], ["C", 0.0, 0.8333, 0.5023], ["C", 0.0, 0.3333, 0.5023], ["Si", 0.1667, 0.6667, 0.4587], ["Si", 0.3333, 0.0, 0.4587], ["Si", 0.1667, 0.1667, 0.4587], ["Si", 0.3333, 0.5, 0.4587], ["Si", 0.5, 0.8333, 0.4587], ["Si", 0.5, 0.3333, 0.4587], ["Si", 0.6667, 0.6667, 0.4587], ["Si", 0.8333, 0.0, 0.4587], ["Si", 0.6667, 0.1667, 0.4587], ["Si", 0.8333, 0.5, 0.4587], ["Si", 0.0, 0.8333, 0.4587], ["Si", 0.0, 0.3333, 0.4587], ["C", 1.0, 0.5, 0.4442], ["C", 0.1667, 0.8333, 0.4442], ["C", 0.0, 0.0, 0.4442], ["C", 0.1667, 0.3333, 0.4442], ["C", 0.3333, 0.6667, 0.4442], ["C", 0.3333, 0.1667, 0.4442], ["C", 0.5, 0.5, 0.4442], ["C", 0.6667, 0.8333, 0.4442], ["C", 0.5, 1.0, 0.4442], ["C", 0.6667, 0.3333, 0.4442], ["C", 0.8333, 0.6667, 0.4442], ["C", 0.8333, 0.1667, 0.4442], ["Si", 1.0, 0.5, 0.4005], ["Si", 0.1667, 0.8333, 0.4005], ["Si", 0.0, 0.0, 0.4005], ["Si", 0.1667, 0.3333, 0.4005], ["Si", 0.3333, 0.6667, 0.4005], ["Si", 0.3333, 0.1667, 0.4005], ["Si", 0.5, 0.5, 0.4005], ["Si", 0.6667, 0.8333, 0.4005], ["Si", 0.5, 1.0, 0.4005], ["Si", 0.6667, 0.3333, 0.4005], ["Si", 0.8333, 0.6667, 0.4005], ["Si", 0.8333, 0.1667, 0.4005], ["C", 0.1667, 0.6667, 0.3859], ["C", 0.3333, 0.0, 0.3859], ["C", 0.1667, 0.1667, 0.3859], ["C", 0.3333, 0.5, 0.3859], ["C", 0.5, 0.8333, 0.3859], ["C", 0.5, 0.3333, 0.3859], ["C", 0.6667, 0.6667, 0.3859], ["C", 0.8333, 0.0, 0.3859], ["C", 0.6667, 0.1667, 0.3859], ["C", 0.8333, 0.5, 0.3859], ["C", 0.0, 0.8333, 0.3859], ["C", 0.0, 0.3333, 0.3859], ["H", 0.1667, 0.6667, 0.3612], ["H", 0.3333, 0.0, 0.3612], ["H", 0.1667, 0.1667, 0.3612], ["H", 0.3333, 0.5, 0.3612], ["H", 0.5, 0.8333, 0.3612], ["H", 0.5, 0.3333, 0.3612], ["H", 0.6667, 0.6667, 0.3612], ["H", 0.8333, 0.0, 0.3612], ["H", 0.6667, 0.1667, 0.3612], ["H", 0.8333, 0.5, 0.3612], ["H", 0.0, 0.8333, 0.3612], ["H", 0.0, 0.3333, 0.3612], ["Si", 0.9991, 0.499, 0.9984], ["Si", 0.1637, 0.835, 0.0002], ["Si", 0.9992, 0.0013, 0.9998], ["Si", 0.1676, 0.3385, 0.9997], ["Si", 0.3358, 0.6688, 0.999], ["Si", 0.3319, 0.1678, 0.0011], ["Si", 0.4986, 0.5003, 0.0006], ["Si", 0.6689, 0.8377, 0.9999], ["Si", 0.5015, 0.0006, 0.0005], ["Si", 0.6645, 0.3356, 0.997], ["Si", 0.833, 0.669, 0.9999], ["Si", 0.8365, 0.1709, 0.9991], ["C", 0.1664, 0.6679, 0.0128], ["C", 0.3328, 0.0005, 0.0145], ["C", 0.1656, 0.1691, 0.0143], ["C", 0.3335, 0.5023, 0.0147], ["C", 0.501, 0.8343, 0.0144], ["C", 0.4987, 0.3336, 0.0144], ["C", 0.6664, 0.6685, 0.0141], ["C", 0.8346, 0.0036, 0.0146], ["C", 0.6683, 0.1695, 0.0131], ["C", 0.8338, 0.5016, 0.0132], ["C", 0.9987, 0.8348, 0.0146], ["C", 0.0007, 0.3358, 0.0144], ["Si", 0.1664, 0.6665, 0.0575], ["Si", 0.3332, 0.0001, 0.0582], ["Si", 0.1664, 0.1673, 0.0581], ["Si", 0.3332, 0.5003, 0.0581], ["Si", 0.5002, 0.8333, 0.058], ["Si", 0.5, 0.3333, 0.058], ["Si", 0.6667, 0.6671, 0.058], ["Si", 0.8336, 0.0009, 0.058], ["Si", 0.6673, 0.1676, 0.0574], ["Si", 0.8334, 0.5, 0.0573], ["Si", 0.9996, 0.8335, 0.0582], ["Si", 0.9999, 0.3337, 0.058], ["C", 0.1667, 0.5, 0.0726], ["C", 0.3333, 0.8333, 0.0726], ["C", 0.1667, 1.0, 0.0726], ["C", 0.3333, 0.3333, 0.0726], ["C", 0.5, 0.6667, 0.0726], ["C", 0.5, 0.1667, 0.0726], ["C", 0.6667, 0.5, 0.0726], ["C", 0.8333, 0.8333, 0.0726], ["C", 0.6667, 1.0, 0.0726], ["C", 0.8333, 0.3333, 0.0726], ["C", 0.0, 0.6667, 0.0726], ["C", 0.0, 0.1667, 0.0726], ["Si", 0.1667, 0.5, 0.1164], ["Si", 0.3333, 0.8333, 0.1164], ["Si", 0.1667, 1.0, 0.1164], ["Si", 0.3333, 0.3333, 0.1164], ["Si", 0.5, 0.6667, 0.1164], ["Si", 0.5, 0.1667, 0.1164], ["Si", 0.6667, 0.5, 0.1164], ["Si", 0.8333, 0.8333, 0.1164], ["Si", 0.6667, 1.0, 0.1164], ["Si", 0.8333, 0.3333, 0.1164], ["Si", 0.0, 0.6667, 0.1164], ["Si", 0.0, 0.1667, 0.1164], ["C", 0.1667, 0.6667, 0.1309], ["C", 0.3333, 0.0, 0.1309], ["C", 0.1667, 0.1667, 0.1309], ["C", 0.3333, 0.5, 0.1309], ["C", 0.5, 0.8333, 0.1309], ["C", 0.5, 0.3333, 0.1309], ["C", 0.6667, 0.6667, 0.1309], ["C", 0.8333, 0.0, 0.1309], ["C", 0.6667, 0.1667, 0.1309], ["C", 0.8333, 0.5, 0.1309], ["C", 0.0, 0.8333, 0.1309], ["C", 0.0, 0.3333, 0.1309], ["Si", 0.1667, 0.6667, 0.1745], ["Si", 0.3333, 0.0, 0.1745], ["Si", 0.1667, 0.1667, 0.1745], ["Si", 0.3333, 0.5, 0.1745], ["Si", 0.5, 0.8333, 0.1745], ["Si", 0.5, 0.3333, 0.1745], ["Si", 0.6667, 0.6667, 0.1745], ["Si", 0.8333, 0.0, 0.1745], ["Si", 0.6667, 0.1667, 0.1745], ["Si", 0.8333, 0.5, 0.1745], ["Si", 0.0, 0.8333, 0.1745], ["Si", 0.0, 0.3333, 0.1745], ["C", 1.0, 0.5, 0.189], ["C", 0.1667, 0.8333, 0.189], ["C", 0.0, 0.0, 0.189], ["C", 0.1667, 0.3333, 0.189], ["C", 0.3333, 0.6667, 0.189], ["C", 0.3333, 0.1667, 0.189], ["C", 0.5, 0.5, 0.189], ["C", 0.6667, 0.8333, 0.189], ["C", 0.5, 1.0, 0.189], ["C", 0.6667, 0.3333, 0.189], ["C", 0.8333, 0.6667, 0.189], ["C", 0.8333, 0.1667, 0.189], ["Si", 1.0, 0.5, 0.2327], ["Si", 0.1667, 0.8333, 0.2327], ["Si", 0.0, 0.0, 0.2327], ["Si", 0.1667, 0.3333, 0.2327], ["Si", 0.3333, 0.6667, 0.2327], ["Si", 0.3333, 0.1667, 0.2327], ["Si", 0.5, 0.5, 0.2327], ["Si", 0.6667, 0.8333, 0.2327], ["Si", 0.5, 1.0, 0.2327], ["Si", 0.6667, 0.3333, 0.2327], ["Si", 0.8333, 0.6667, 0.2327], ["Si", 0.8333, 0.1667, 0.2327], ["C", 0.1667, 0.6667, 0.2473], ["C", 0.3333, 0.0, 0.2473], ["C", 0.1667, 0.1667, 0.2473], ["C", 0.3333, 0.5, 0.2473], ["C", 0.5, 0.8333, 0.2473], ["C", 0.5, 0.3333, 0.2473], ["C", 0.6667, 0.6667, 0.2473], ["C", 0.8333, 0.0, 0.2473], ["C", 0.6667, 0.1667, 0.2473], ["C", 0.8333, 0.5, 0.2473], ["C", 0.0, 0.8333, 0.2473], ["C", 0.0, 0.3333, 0.2473], ["H", 0.1667, 0.6667, 0.272], ["H", 0.3333, 0.0, 0.272], ["H", 0.1667, 0.1667, 0.272], ["H", 0.3333, 0.5, 0.272], ["H", 0.5, 0.8333, 0.272], ["H", 0.5, 0.3333, 0.272], ["H", 0.6667, 0.6667, 0.272], ["H", 0.8333, 0.0, 0.272], ["H", 0.6667, 0.1667, 0.272], ["H", 0.8333, 0.5, 0.272], ["H", 0.0, 0.8333, 0.272], ["H", 0.0, 0.3333, 0.272], ["O", 0.8356, 0.5108, 0.728], ["O", 0.3445, 0.6635, 0.9613], ["O", 0.32, 0.0762, 0.7383], ["Zr", 0.4302, 0.1505, 0.701], ["O", 0.0125, 0.4966, 0.8516], ["O", 0.8425, 0.6774, 0.6719], ["O", 0.6835, 0.6884, 0.7233], ["O", 0.1567, 0.8443, 0.9618], ["O", 0.6253, 0.2013, 0.7252], ["O", 0.2921, 0.0244, 0.8515], ["O", 0.2235, 0.1285, 0.7943], ["Zr", 0.6561, 0.4909, 0.7035], ["O", 0.3346, 0.6358, 0.6725], ["N", 0.4656, 0.3622, 0.723], ["Zr", 0.0093, 0.0507, 0.8748], ["O", 0.1668, 0.4814, 0.9038], ["Ti", 0.8711, 0.0957, 0.7671], ["Zr", 0.9365, 0.3532, 0.8145], ["O", 0.3141, 0.1687, 0.6678], ["O", 0.4056, 0.4209, 0.7869], ["O", 0.1828, 0.7721, 0.7796], ["O", 0.882, 0.1301, 0.8553], ["Ti", 0.8262, 0.8161, 0.8131], ["O", 0.7491, 0.2822, 0.8436], ["Zr", 0.3504, 0.4917, 0.7024], ["Zr", 0.864, 0.8525, 0.7028], ["N", 0.7648, 0.9298, 0.7916], ["O", 0.5675, 0.9882, 0.8509], ["O", 0.0079, 0.1776, 0.914], ["Zr", 0.3515, 0.5274, 0.9307], ["N", 0.8532, 0.8813, 0.9046], ["O", 0.2543, 0.7753, 0.8403], ["Zr", 0.5951, 0.7507, 0.7601], ["O", 0.6905, 0.0029, 0.9054], ["O", 0.4975, 0.5044, 0.9626], ["Zr", 0.817, 0.4775, 0.8704], ["O", 0.3937, 0.631, 0.7392], ["O", 0.673, 0.6537, 0.7886], ["Zr", 0.2346, 0.3123, 0.8151], ["O", 0.2317, 0.8383, 0.9047], ["Ti", 0.3575, 0.9066, 0.8721], ["O", 0.5531, 0.6207, 0.9093], ["Zr", 0.3464, 0.0017, 0.9368], ["O", 0.4063, 0.7444, 0.8842], ["Zr", 0.6613, 0.4997, 0.9332], ["O", 0.8508, 0.315, 0.9014], ["Zr", 0.6244, 0.801, 0.8858], ["O", 0.8763, 0.2279, 0.7313], ["O", 0.6625, 0.9416, 0.7379], ["Zr", 0.3903, 0.2305, 0.8768], ["O", 0.8748, 0.6192, 0.9065], ["O", 0.8508, 0.1774, 0.671], ["Ti", 0.9989, 0.3536, 0.9313], ["O", 0.8336, 0.6789, 0.9615], ["O", 0.3754, 0.5125, 0.8455], ["Zr", 0.9902, 0.8185, 0.9281], ["O", 0.4247, 0.0472, 0.7948], ["O", 0.1589, 0.8151, 0.6713], ["O", 0.9905, 0.7814, 0.7238], ["O", 0.9498, 0.0331, 0.7318], ["Zr", 0.026, 0.2135, 0.7033], ["Ti", 0.1695, 0.1872, 0.9387], ["Zr", 0.4227, 0.2407, 0.7685], ["O", 0.3145, 0.1525, 0.9623], ["O", 0.6477, 0.3441, 0.6709], ["O", 0.0013, 0.0197, 0.6716], ["O", 0.9971, 0.5118, 0.6709], ["O", 0.1297, 0.6362, 0.7303], ["O", 0.6732, 0.7532, 0.8443], ["Ti", 0.0418, 0.6655, 0.6973], ["O", 0.1806, 0.4861, 0.8095], ["Ti", 0.7461, 0.1515, 0.8752], ["O", 0.4599, 0.0947, 0.8974], ["Ti", 0.7772, 0.3421, 0.754], ["N", 0.5026, 0.0194, 0.6751], ["O", 0.1778, 0.3618, 0.7288], ["Zr", 0.6755, 0.0657, 0.7019], ["N", 0.9528, 0.4839, 0.7787], ["O", 0.4888, 0.9909, 0.9627], ["O", 0.8553, 0.177, 0.9606], ["O", 0.1573, 0.0345, 0.9076], ["Ti", 0.9894, 0.6707, 0.7613], ["Zr", 0.57, 0.9944, 0.805], ["O", 0.3303, 0.3223, 0.9129], ["O", 0.193, 0.2222, 0.8576], ["Zr", 0.5645, 0.5268, 0.826], ["Zr", 0.2382, 0.6216, 0.7705], ["O", 0.0179, 0.2221, 0.794], ["O", 0.1794, 0.3396, 0.6696], ["N", 0.9977, 0.9994, 0.9595], ["O", 0.9983, 0.9259, 0.8374], ["O", 0.9988, 0.4797, 0.9602], ["O", 0.756, 0.1779, 0.7854], ["O", 0.5118, 0.5135, 0.67], ["O", 0.7702, 0.5729, 0.8371], ["N", 0.1723, 0.3469, 0.9593], ["Zr", 0.1931, 0.9361, 0.8105], ["Zr", 0.2352, 0.5842, 0.8588], ["O", 0.6861, 0.859, 0.9622], ["O", 0.6085, 0.3931, 0.889], ["O", 0.9674, 0.795, 0.7878], ["O", 0.6413, 0.3512, 0.7759], ["O", 0.4541, 0.3118, 0.8343], ["Ti", 0.8325, 0.9985, 0.938], ["O", 0.7007, 0.8665, 0.6735], ["O", 0.4488, 0.7811, 0.7886], ["N", 0.6553, 0.3506, 0.9586]]}, "structure_after_r2scan": {"lattice_angstrom": [[9.228, 5.328, 0.0], [-9.228, 5.328, 0.0], [0.0, 0.0, 43.279]], "sites_fractional": [["Si", 0.9998, 0.5016, 0.6331], ["Si", 0.1694, 0.8325, 0.6332], ["Si", 0.0019, 0.0042, 0.6331], ["Si", 0.1692, 0.3346, 0.6317], ["Si", 0.3343, 0.662, 0.6354], ["Si", 0.3298, 0.1671, 0.6312], ["Si", 0.5025, 0.5017, 0.6323], ["Si", 0.6717, 0.8394, 0.6358], ["Si", 0.4991, 0.0005, 0.6354], ["Si", 0.663, 0.3331, 0.6334], ["Si", 0.8351, 0.6676, 0.6328], ["Si", 0.8361, 0.169, 0.6329], ["C", 0.1692, 0.6661, 0.6192], ["C", 0.3337, 0.9999, 0.6189], ["C", 0.1647, 0.1674, 0.6174], ["C", 0.3355, 0.5, 0.6183], ["C", 0.5009, 0.8329, 0.6212], ["C", 0.4993, 0.334, 0.6179], ["C", 0.6695, 0.671, 0.6197], ["C", 0.8348, 0.0022, 0.6188], ["C", 0.6676, 0.1677, 0.6197], ["C", 0.832, 0.4997, 0.619], ["C", 0.0022, 0.8355, 0.6195], ["C", 0.0015, 0.3357, 0.619], ["Si", 0.1676, 0.6666, 0.5754], ["Si", 0.3335, 0.9994, 0.5752], ["Si", 0.1658, 0.1665, 0.5744], ["Si", 0.3338, 0.5001, 0.5749], ["Si", 0.5001, 0.8331, 0.5763], ["Si", 0.4999, 0.3335, 0.5747], ["Si", 0.6671, 0.668, 0.5755], ["Si", 0.8332, 0.0, 0.5752], ["Si", 0.6666, 0.1666, 0.5756], ["Si", 0.8328, 0.4997, 0.5751], ["Si", 0.0005, 0.8339, 0.5753], ["Si", 0.0, 0.3338, 0.575], ["C", 0.1667, 0.5, 0.5606], ["C", 0.3333, 0.8333, 0.5606], ["C", 0.1667, 1.0, 0.5606], ["C", 0.3333, 0.3333, 0.5606], ["C", 0.5, 0.6667, 0.5606], ["C", 0.5, 0.1667, 0.5606], ["C", 0.6667, 0.5, 0.5606], ["C", 0.8333, 0.8333, 0.5606], ["C", 0.6667, 1.0, 0.5606], ["C", 0.8333, 0.3333, 0.5606], ["C", 0.0, 0.6667, 0.5606], ["C", 0.0, 0.1667, 0.5606], ["Si", 0.1667, 0.5, 0.5168], ["Si", 0.3333, 0.8333, 0.5168], ["Si", 0.1667, 1.0, 0.5168], ["Si", 0.3333, 0.3333, 0.5168], ["Si", 0.5, 0.6667, 0.5168], ["Si", 0.5, 0.1667, 0.5168], ["Si", 0.6667, 0.5, 0.5168], ["Si", 0.8333, 0.8333, 0.5168], ["Si", 0.6667, 1.0, 0.5168], ["Si", 0.8333, 0.3333, 0.5168], ["Si", 0.0, 0.6667, 0.5168], ["Si", 0.0, 0.1667, 0.5168], ["C", 0.1667, 0.6667, 0.5023], ["C", 0.3333, 0.0, 0.5023], ["C", 0.1667, 0.1667, 0.5023], ["C", 0.3333, 0.5, 0.5023], ["C", 0.5, 0.8333, 0.5023], ["C", 0.5, 0.3333, 0.5023], ["C", 0.6667, 0.6667, 0.5023], ["C", 0.8333, 0.0, 0.5023], ["C", 0.6667, 0.1667, 0.5023], ["C", 0.8333, 0.5, 0.5023], ["C", 0.0, 0.8333, 0.5023], ["C", 0.0, 0.3333, 0.5023], ["Si", 0.1667, 0.6667, 0.4587], ["Si", 0.3333, 0.0, 0.4587], ["Si", 0.1667, 0.1667, 0.4587], ["Si", 0.3333, 0.5, 0.4587], ["Si", 0.5, 0.8333, 0.4587], ["Si", 0.5, 0.3333, 0.4587], ["Si", 0.6667, 0.6667, 0.4587], ["Si", 0.8333, 0.0, 0.4587], ["Si", 0.6667, 0.1667, 0.4587], ["Si", 0.8333, 0.5, 0.4587], ["Si", 0.0, 0.8333, 0.4587], ["Si", 0.0, 0.3333, 0.4587], ["C", 1.0, 0.5, 0.4442], ["C", 0.1667, 0.8333, 0.4442], ["C", 0.0, 0.0, 0.4442], ["C", 0.1667, 0.3333, 0.4442], ["C", 0.3333, 0.6667, 0.4442], ["C", 0.3333, 0.1667, 0.4442], ["C", 0.5, 0.5, 0.4442], ["C", 0.6667, 0.8333, 0.4442], ["C", 0.5, 1.0, 0.4442], ["C", 0.6667, 0.3333, 0.4442], ["C", 0.8333, 0.6667, 0.4442], ["C", 0.8333, 0.1667, 0.4442], ["Si", 1.0, 0.5, 0.4005], ["Si", 0.1667, 0.8333, 0.4005], ["Si", 0.0, 0.0, 0.4005], ["Si", 0.1667, 0.3333, 0.4005], ["Si", 0.3333, 0.6667, 0.4005], ["Si", 0.3333, 0.1667, 0.4005], ["Si", 0.5, 0.5, 0.4005], ["Si", 0.6667, 0.8333, 0.4005], ["Si", 0.5, 1.0, 0.4005], ["Si", 0.6667, 0.3333, 0.4005], ["Si", 0.8333, 0.6667, 0.4005], ["Si", 0.8333, 0.1667, 0.4005], ["C", 0.1667, 0.6667, 0.3859], ["C", 0.3333, 0.0, 0.3859], ["C", 0.1667, 0.1667, 0.3859], ["C", 0.3333, 0.5, 0.3859], ["C", 0.5, 0.8333, 0.3859], ["C", 0.5, 0.3333, 0.3859], ["C", 0.6667, 0.6667, 0.3859], ["C", 0.8333, 0.0, 0.3859], ["C", 0.6667, 0.1667, 0.3859], ["C", 0.8333, 0.5, 0.3859], ["C", 0.0, 0.8333, 0.3859], ["C", 0.0, 0.3333, 0.3859], ["H", 0.1667, 0.6667, 0.3612], ["H", 0.3333, 0.0, 0.3612], ["H", 0.1667, 0.1667, 0.3612], ["H", 0.3333, 0.5, 0.3612], ["H", 0.5, 0.8333, 0.3612], ["H", 0.5, 0.3333, 0.3612], ["H", 0.6667, 0.6667, 0.3612], ["H", 0.8333, 0.0, 0.3612], ["H", 0.6667, 0.1667, 0.3612], ["H", 0.8333, 0.5, 0.3612], ["H", 0.0, 0.8333, 0.3612], ["H", 0.0, 0.3333, 0.3612], ["Si", 0.9976, 0.4951, 0.9987], ["Si", 0.1623, 0.8313, 0.0006], ["Si", 0.9977, 0.9972, 0.9998], ["Si", 0.166, 0.3347, 0.9997], ["Si", 0.3345, 0.665, 0.9991], ["Si", 0.3306, 0.1643, 0.0011], ["Si", 0.4971, 0.4972, 0.0006], ["Si", 0.6674, 0.8343, 0.0003], ["Si", 0.4997, 0.9972, 0.0007], ["Si", 0.6633, 0.3328, 0.9974], ["Si", 0.8317, 0.6652, 0.9999], ["Si", 0.8346, 0.1668, 0.9993], ["C", 0.1655, 0.6646, 0.0128], ["C", 0.3316, 0.9976, 0.0147], ["C", 0.1646, 0.1659, 0.0143], ["C", 0.3322, 0.4992, 0.0147], ["C", 0.4995, 0.8312, 0.0144], ["C", 0.4972, 0.3308, 0.0145], ["C", 0.6653, 0.6654, 0.0141], ["C", 0.8334, 0.0004, 0.0148], ["C", 0.6668, 0.1664, 0.0131], ["C", 0.833, 0.4987, 0.0134], ["C", 0.9973, 0.8313, 0.0148], ["C", 0.9992, 0.3323, 0.0145], ["Si", 0.1662, 0.6659, 0.0575], ["Si", 0.333, 0.9996, 0.0583], ["Si", 0.1661, 0.1668, 0.0581], ["Si", 0.3329, 0.4996, 0.0581], ["Si", 0.4999, 0.8327, 0.058], ["Si", 0.4995, 0.3327, 0.058], ["Si", 0.6665, 0.6664, 0.058], ["Si", 0.8335, 0.0004, 0.0581], ["Si", 0.667, 0.167, 0.0574], ["Si", 0.8333, 0.4995, 0.0574], ["Si", 0.9992, 0.8328, 0.0583], ["Si", 0.9997, 0.333, 0.058], ["C", 0.1667, 0.5, 0.0726], ["C", 0.3333, 0.8333, 0.0726], ["C", 0.1667, 1.0, 0.0726], ["C", 0.3333, 0.3333, 0.0726], ["C", 0.5, 0.6667, 0.0726], ["C", 0.5, 0.1667, 0.0726], ["C", 0.6667, 0.5, 0.0726], ["C", 0.8333, 0.8333, 0.0726], ["C", 0.6667, 1.0, 0.0726], ["C", 0.8333, 0.3333, 0.0726], ["C", 0.0, 0.6667, 0.0726], ["C", 0.0, 0.1667, 0.0726], ["Si", 0.1667, 0.5, 0.1164], ["Si", 0.3333, 0.8333, 0.1164], ["Si", 0.1667, 1.0, 0.1164], ["Si", 0.3333, 0.3333, 0.1164], ["Si", 0.5, 0.6667, 0.1164], ["Si", 0.5, 0.1667, 0.1164], ["Si", 0.6667, 0.5, 0.1164], ["Si", 0.8333, 0.8333, 0.1164], ["Si", 0.6667, 1.0, 0.1164], ["Si", 0.8333, 0.3333, 0.1164], ["Si", 0.0, 0.6667, 0.1164], ["Si", 0.0, 0.1667, 0.1164], ["C", 0.1667, 0.6667, 0.1309], ["C", 0.3333, 0.0, 0.1309], ["C", 0.1667, 0.1667, 0.1309], ["C", 0.3333, 0.5, 0.1309], ["C", 0.5, 0.8333, 0.1309], ["C", 0.5, 0.3333, 0.1309], ["C", 0.6667, 0.6667, 0.1309], ["C", 0.8333, 0.0, 0.1309], ["C", 0.6667, 0.1667, 0.1309], ["C", 0.8333, 0.5, 0.1309], ["C", 0.0, 0.8333, 0.1309], ["C", 0.0, 0.3333, 0.1309], ["Si", 0.1667, 0.6667, 0.1745], ["Si", 0.3333, 0.0, 0.1745], ["Si", 0.1667, 0.1667, 0.1745], ["Si", 0.3333, 0.5, 0.1745], ["Si", 0.5, 0.8333, 0.1745], ["Si", 0.5, 0.3333, 0.1745], ["Si", 0.6667, 0.6667, 0.1745], ["Si", 0.8333, 0.0, 0.1745], ["Si", 0.6667, 0.1667, 0.1745], ["Si", 0.8333, 0.5, 0.1745], ["Si", 0.0, 0.8333, 0.1745], ["Si", 0.0, 0.3333, 0.1745], ["C", 1.0, 0.5, 0.189], ["C", 0.1667, 0.8333, 0.189], ["C", 0.0, 0.0, 0.189], ["C", 0.1667, 0.3333, 0.189], ["C", 0.3333, 0.6667, 0.189], ["C", 0.3333, 0.1667, 0.189], ["C", 0.5, 0.5, 0.189], ["C", 0.6667, 0.8333, 0.189], ["C", 0.5, 1.0, 0.189], ["C", 0.6667, 0.3333, 0.189], ["C", 0.8333, 0.6667, 0.189], ["C", 0.8333, 0.1667, 0.189], ["Si", 1.0, 0.5, 0.2327], ["Si", 0.1667, 0.8333, 0.2327], ["Si", 0.0, 0.0, 0.2327], ["Si", 0.1667, 0.3333, 0.2327], ["Si", 0.3333, 0.6667, 0.2327], ["Si", 0.3333, 0.1667, 0.2327], ["Si", 0.5, 0.5, 0.2327], ["Si", 0.6667, 0.8333, 0.2327], ["Si", 0.5, 1.0, 0.2327], ["Si", 0.6667, 0.3333, 0.2327], ["Si", 0.8333, 0.6667, 0.2327], ["Si", 0.8333, 0.1667, 0.2327], ["C", 0.1667, 0.6667, 0.2473], ["C", 0.3333, 0.0, 0.2473], ["C", 0.1667, 0.1667, 0.2473], ["C", 0.3333, 0.5, 0.2473], ["C", 0.5, 0.8333, 0.2473], ["C", 0.5, 0.3333, 0.2473], ["C", 0.6667, 0.6667, 0.2473], ["C", 0.8333, 0.0, 0.2473], ["C", 0.6667, 0.1667, 0.2473], ["C", 0.8333, 0.5, 0.2473], ["C", 0.0, 0.8333, 0.2473], ["C", 0.0, 0.3333, 0.2473], ["H", 0.1667, 0.6667, 0.272], ["H", 0.3333, 0.0, 0.272], ["H", 0.1667, 0.1667, 0.272], ["H", 0.3333, 0.5, 0.272], ["H", 0.5, 0.8333, 0.272], ["H", 0.5, 0.3333, 0.272], ["H", 0.6667, 0.6667, 0.272], ["H", 0.8333, 0.0, 0.272], ["H", 0.6667, 0.1667, 0.272], ["H", 0.8333, 0.5, 0.272], ["H", 0.0, 0.8333, 0.272], ["H", 0.0, 0.3333, 0.272], ["O", 0.82, 0.4899, 0.7312], ["O", 0.3416, 0.6559, 0.9614], ["O", 0.3195, 0.061, 0.7372], ["Zr", 0.4318, 0.141, 0.7], ["O", 0.0024, 0.4768, 0.8517], ["O", 0.8408, 0.6696, 0.6715], ["O", 0.6882, 0.6838, 0.7229], ["O", 0.1544, 0.8387, 0.9622], ["O", 0.6221, 0.1814, 0.7248], ["O", 0.2851, 0.0065, 0.8521], ["O", 0.2188, 0.1063, 0.7948], ["Zr", 0.6539, 0.4819, 0.7038], ["O", 0.3293, 0.6325, 0.6728], ["N", 0.4663, 0.3508, 0.7239], ["Zr", 0.0006, 0.0355, 0.8745], ["O", 0.1583, 0.4675, 0.9043], ["Ti", 0.8611, 0.0704, 0.7679], ["Zr", 0.9255, 0.3259, 0.8157], ["O", 0.314, 0.1652, 0.6683], ["O", 0.3941, 0.3999, 0.7871], ["O", 0.1772, 0.7419, 0.7808], ["O", 0.8787, 0.1232, 0.8557], ["Ti", 0.8226, 0.7847, 0.8139], ["O", 0.7384, 0.2663, 0.8446], ["Zr", 0.3431, 0.484, 0.7012], ["Zr", 0.8719, 0.8408, 0.7022], ["N", 0.7653, 0.9028, 0.7917], ["O", 0.5588, 0.9642, 0.8513], ["O", 0.0028, 0.1663, 0.9142], ["Zr", 0.3475, 0.5213, 0.9304], ["N", 0.8487, 0.8694, 0.905], ["O", 0.241, 0.7565, 0.8415], ["Zr", 0.5947, 0.7333, 0.76], ["O", 0.6867, 0.9911, 0.9056], ["O", 0.4941, 0.4984, 0.9626], ["Zr", 0.8098, 0.4649, 0.8702], ["O", 0.3932, 0.6168, 0.7386], ["O", 0.6632, 0.6279, 0.7884], ["Zr", 0.2247, 0.2882, 0.815], ["O", 0.2234, 0.8262, 0.9058], ["Ti", 0.3479, 0.8902, 0.8731], ["O", 0.5488, 0.6128, 0.9092], ["Zr", 0.3423, 0.9943, 0.9375], ["O", 0.3943, 0.7251, 0.8853], ["Zr", 0.6574, 0.4926, 0.9332], ["O", 0.8428, 0.3015, 0.9022], ["Zr", 0.6157, 0.7898, 0.8848], ["O", 0.8692, 0.2083, 0.7322], ["O", 0.6506, 0.9295, 0.741], ["Zr", 0.3825, 0.2155, 0.8774], ["O", 0.8729, 0.6078, 0.906], ["O", 0.8466, 0.17, 0.6716], ["Ti", 0.9941, 0.3435, 0.9322], ["O", 0.8326, 0.6722, 0.9614], ["O", 0.3656, 0.4946, 0.8459], ["Zr", 0.9884, 0.8063, 0.9279], ["O", 0.4102, 0.014, 0.7955], ["O", 0.1655, 0.8174, 0.6715], ["O", 0.9883, 0.761, 0.7238], ["O", 0.9429, 0.0164, 0.7315], ["Zr", 0.0202, 0.2026, 0.7039], ["Ti", 0.1626, 0.1779, 0.9384], ["Zr", 0.4139, 0.2216, 0.7681], ["O", 0.3112, 0.1459, 0.9625], ["O", 0.6449, 0.3361, 0.6713], ["O", 0.0001, 0.0121, 0.6717], ["O", 0.9953, 0.5088, 0.671], ["O", 0.126, 0.6163, 0.7307], ["O", 0.6625, 0.7355, 0.8442], ["Ti", 0.0564, 0.6646, 0.6971], ["O", 0.1679, 0.4612, 0.8101], ["Ti", 0.7395, 0.1409, 0.8762], ["O", 0.455, 0.0797, 0.8977], ["Ti", 0.7634, 0.3156, 0.7543], ["N", 0.5018, 0.0102, 0.6749], ["O", 0.173, 0.3529, 0.7292], ["Zr", 0.67, 0.0409, 0.7016], ["N", 0.94, 0.4574, 0.7797], ["O", 0.4858, 0.9858, 0.9629], ["O", 0.8533, 0.17, 0.9609], ["O", 0.1531, 0.0249, 0.9075], ["Ti", 0.9828, 0.6389, 0.762], ["Zr", 0.5582, 0.966, 0.8052], ["O", 0.3275, 0.3129, 0.9131], ["O", 0.1866, 0.2052, 0.8581], ["Zr", 0.5522, 0.5098, 0.8262], ["Zr", 0.2362, 0.5958, 0.7705], ["O", 0.0096, 0.197, 0.7945], ["O", 0.1721, 0.3332, 0.67], ["N", 0.997, 0.9944, 0.9596], ["O", 0.9889, 0.9029, 0.8385], ["O", 0.9959, 0.473, 0.9605], ["O", 0.7472, 0.1508, 0.7871], ["O", 0.5083, 0.5071, 0.6706], ["O", 0.7647, 0.5651, 0.8373], ["N", 0.1681, 0.3391, 0.9592], ["Zr", 0.188, 0.9098, 0.811], ["Zr", 0.2245, 0.5651, 0.8588], ["O", 0.6841, 0.8533, 0.9626], ["O", 0.6032, 0.3808, 0.8893], ["O", 0.9634, 0.7662, 0.7889], ["O", 0.6267, 0.3154, 0.7779], ["O", 0.4461, 0.2959, 0.835], ["Ti", 0.8293, 0.9882, 0.938], ["O", 0.6971, 0.8628, 0.6741], ["O", 0.4423, 0.7507, 0.79], ["N", 0.6554, 0.3476, 0.9589]]}, "definitions": "The barrier for holes is the channel's valence edge less the insulator's, and that for electrons is the insulator's conduction edge less the channel's. By our own rule, the glass's valence edge passes over one filled level for every 20 anions, which in oxides usually puts it 0.2 to 0.7 eV under the highest, and with nitrogen can put it further. Its conduction edge passes over up to as many empty levels that are spread over fewer than ten atoms.", "run_times": ["r²SCAN and HSE06 on the channel's crystal (8 atoms): 8 s on 16 vCPUs (Intel Xeon).", "melt, quench and vibrations of the glass with PET-MAD, 6 runs (99 atoms): 1,753 to 3,005 s each on 4 vCPUs (AMD EPYC).", "r²SCAN relaxation of the glass in the DFT code, 6 runs (99 atoms): 328 to 1,678 s each on 16 vCPUs (Intel Xeon).", "levels of the glass in the DFT code, once with HSE06 and twice with dielectric-dependent PBE0, 6 runs (99 atoms): 212 to 726 s each on 16 vCPUs (AMD EPYC, Intel Xeon).", "melt and quench of the insulator on the channel with PET-MAD, 10 runs (275 atoms): 1,166 to 2,054 s each on 16 vCPUs (AMD EPYC, Intel Xeon).", "r²SCAN relaxation of the stack in the DFT code, 10 runs (371 atoms): 227 to 469 s each on 16 vCPUs (AMD EPYC, Intel Xeon)."]}